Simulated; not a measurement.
{"formula": "Rb2Zn2TeO6", "space_group": "C2/m", "property": "refractive index and optical absorption", "method": {"name": "r²SCAN by independent particles, moved to HSE06's gap, without excitons, local fields, phonons or spin–orbit coupling", "program": "dft", "known_error": "In our tests on 54 crystals with direct gaps over 1.2 eV, it missed the refractive index measured below the gap by 3% on average, while Abbe numbers were about a quarter too high, and absorption near the edge was often only half the measured."}, "notes": ["If p, d or f levels of Te form a band edge, spin–orbit coupling mixes them, which can brighten a weak or forbidden transition, though not one that parity forbids, and can shrink the spread between polarisations.", "The onsets share the error of HSE06's gap. In our tests on 31 oxides and halides of Zn, Cd, Ga, In, Ge, Sn or Sb, HSE06's gap was nearly always narrower than the measured one, by 0.55 eV on average.", "The remaining notes are on the crystal's structure and ground state.", "The gap in r²SCAN is typically 20 to 30% too narrow, by our tests."], "structure": {"cell": {"a": 5.446, "b": 9.248, "c": 6.854, "beta": 108.75}, "sites": [["Rb", "4g", 0, 0.1726, 0], ["Zn", "4h", 0, 0.3342, 0.5], ["Te", "2c", 0, 0, 0.5], ["O", "4i", 0.2432, 0, 0.3433], ["O", "8j", 0.2118, 0.1537, 0.6656]], "relaxed_in": "r²SCAN", "starting_structure": "a calculated one from the Alexandria database"}, "values": {"refractive_index_at_long_wavelengths": 1.78, "electronic_permittivity": 3.17, "refractive_index_at_589_nm": 1.81, "refractive_index_at_589_nm_by_polarisation": {"perpendicular to the ab plane": 1.77, "along a": 1.82, "along b": 1.83}, "birefringence_at_long_wavelengths": 0.058, "birefringence_at_589_nm": 0.062, "abbe_number": 44, "onset_of_direct_absorption_at_1_per_μm_eV": 5.01, "onset_above_band_gap_eV": 1.09, "onset_of_direct_absorption_at_10_per_μm_eV": 5.48, "direct_absorption_at_589_nm_per_μm": 0, "efficiency_of_an_ideal_solar_cell_0.5_μm_thick_by_direct_absorption_percent": 0.0}, "ground_state": {"method": "r²SCAN", "program": "dft", "energy_above_hull_meV_per_atom": 25, "magnetic_order": "none"}, "notes_on_the_results": {"notes": ["Every transition is moved up by 1.19 eV, which makes the least direct gap 4.00 eV, as in HSE06. The band gap in HSE06 is 3.92 eV, and without phonons nothing is absorbed between the two.", "The transition across r²SCAN's least direct gap, at Γ, is forbidden or nearly so: its Kane energy 2|p|²/m is under 0.01 eV. The first transition at that point whose mean Kane energy is 1 eV or more lies 1.09 eV higher.", "Direct absorption that is under 1 per μm, but can still matter in a thick piece, begins at the least direct gap of 4.00 eV.", "Some polarisation reaches 1 per μm at 4.79 eV, and at 5.10 eV all of them do, a spread of 0.31 eV. The first polarisation lies along b and the last at 51° from a, 90° apart.", "Up to 11 eV, the mean ε₂, smoothed by 0.1 eV, has peaks of 1.7 at 6.6 eV and 4.2 at 9.3 eV."]}, "run_times": {"this_property": ["HSE06 single point with band energies (11 atoms, 63 k-points, bands at 6 k-points): 19 s on 16 vCPUs (Intel Xeon).", "r²SCAN single point with independent-particle optics (11 atoms, 100 k-points, 50-point k-mesh for the optics, 82 bands, k·p interpolation between the k-points): 93 s on 4 vCPUs (Intel Xeon).", "r²SCAN single point with independent-particle optics (11 atoms, 100 k-points, 1 k-point for the optics, 19 empty bands): 18 s on 4 vCPUs (Intel Xeon).", "Together these used 12 vCPU-minutes."]}}